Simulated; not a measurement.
{"formula": "Ca3Pd2Ga7", "space_group": "R-3m", "property": "plasma frequency and Fermi velocity", "method": {"name": "r²SCAN", "program": "The DFT code and BoltzTraP2 26.3.1", "known_error": "In our tests on 28 metals, its plasma frequencies missed the measured ones by 13% in the median and were mostly too high, most of all in the magnets Fe and FeSn, at 1.7 and 2.6 times the measured."}, "notes": ["BoltzTraP2 interpolated the bands from 663 irreducible k-points. The sums over the Fermi surface are at 300 K, without spin–orbit coupling. The plasma frequency is Drude's, unscreened. All electrons are taken to have one mean free path λ, which isn't calculated. Correlations that make electrons heavier are left out."], "structure": {"cell": {"a": 5.525, "c": 25.918}, "sites": [["Ca", "3a", 0, 0, 0], ["Ca", "6c", 0, 0, 0.144], ["Pd", "6c", 0, 0, 0.3377], ["Ga", "3b", 0, 0, 0.5], ["Ga", "18h", 0.1613, 0.8387, 0.2534]], "relaxed_in": "r²SCAN", "starting_structure": "a calculated one from the Alexandria database"}, "values": {"plasma_frequency_eV": 4.96, "rms_fermi_velocity_1e5_m_per_s": 6.46, "resistivity_times_mean_free_path_1e-16_ohm_m2": 13.7, "lowest_plasma_frequency_eV": 4.55, "highest_plasma_frequency_eV": 5.16, "resistivity_times_mean_free_path_along_best_axis_1e-16_ohm_m2": 12.8, "resistivity_times_mean_free_path_along_worst_axis_1e-16_ohm_m2": 15.7}, "ground_state": {"method": "r²SCAN", "program": "dft", "energy_above_hull_meV_per_atom": 78, "magnetic_order": "none"}, "notes_on_the_results": {"notes": ["The plasma frequency is 5.16 eV in the ab plane and 4.55 along c, with a root mean square of 4.96. On their own k-mesh, these sums have 0.43 states per eV and atom at the Fermi level.", "The resistivity times λ is 12.8 × 10⁻¹⁶ Ω m² in the ab plane and 15.7 along c, with a harmonic mean of 13.7."]}, "run_times": {"this_property": ["r²SCAN single point with band energies (12 atoms, 196 k-points, bands at 48 k-points): 23 s on 4 vCPUs (AMD EPYC).", "r²SCAN single point with band energies, 6 runs (12 atoms, 196 k-points): from 17 s (bands at 98 k-points) to 29 s (bands at 320 k-points) on 16 vCPUs (AMD EPYC), summing to 2.3 min.", "BoltzTraP2, band interpolation and Boltzmann transport, 4 runs (12 atoms, 7 bands): from 6 s (48 irreducible k-points) to 11 s (663 irreducible k-points) on 4 vCPUs (AMD EPYC), summing to 30 s.", "Together these used 40 vCPU-minutes."]}}